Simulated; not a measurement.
{"material": "amorphous C₈₉H₁₁ at 3.221 g/cm³", "nominal_atomic_percent": {"C": 89.0, "H": 11.0}, "how_its_cells_were_made": "Learned potentials (NEPs) cooled 6 melts of about 109 atoms (starting temperature 4000 K) at 35 to 560 K/ps, at the stated density. Of several coolings of each, the amorphous one of lowest energy was annealed by the learned potential PET-MAD. The amorphous ones were 6 from NEP89. VASP, in r²SCAN+rVV10 without spin, then relaxed each glass's atoms at 0 K. Springs hindered gas molecules from forming while it was hot. The density is an input. So fast a quench leaves far more dangling bonds than a real film has, and the composition may really crystallise or unmix.", "cell": "Number 1 of 6. One cell's values scatter about the glass's.", "atoms_in_the_cell": {"C": 96, "H": 12}, "structure": {"method": "A learned potential's quench, last relaxed in r²SCAN+rVV10 by our DFT code.", "cubic_cell_side_angstrom": 8.437, "positions_angstrom": {"C": [[5.84, 8.05, 7.55], [7.3, 5.81, 5.09], [5.11, 3.11, 2.57], [7.99, 1.77, 6.01], [3.01, 5.66, 6.72], [3.06, 4.63, 0.74], [5.62, 7.8, 3.67], [2.21, 0.59, 2.83], [3.61, 1.31, 6.83], [5.24, 3.93, 5.18], [5.69, 5.81, 7.09], [7.33, 6.0, 3.6], [2.93, 3.76, 5.56], [3.01, 1.26, 0.75], [4.78, 6.53, 1.44], [0.89, 3.64, 1.74], [2.56, 5.53, 4.05], [0.72, 7.18, 2.59], [7.01, 7.42, 3.21], [5.87, 6.12, 5.65], [3.92, 7.36, 0.57], [4.09, 7.71, 5.53], [2.28, 4.15, 1.83], [2.18, 7.99, 6.61], [5.88, 4.39, 0.69], [1.48, 3.59, 6.17], [3.12, 6.82, 3.39], [6.49, 3.59, 3.27], [0.93, 2.27, 5.59], [1.98, 6.57, 6.87], [4.86, 5.22, 4.89], [7.59, 4.35, 5.44], [0.09, 5.05, 7.5], [6.82, 5.22, 1.52], [3.27, 1.33, 2.08], [1.84, 8.23, 5.17], [2.93, 4.24, 3.14], [7.48, 2.43, 7.33], [4.99, 2.46, 8.33], [0.84, 3.04, 0.36], [5.62, 0.82, 3.12], [6.24, 0.02, 6.13], [6.25, 6.6, 1.05], [1.85, 0.33, 0.45], [0.48, 2.54, 2.89], [2.67, 3.12, 4.2], [2.65, 0.65, 4.23], [6.22, 0.66, 1.7], [2.57, 4.76, 7.88], [0.28, 5.8, 3.06], [0.54, 0.65, 1.15], [4.62, 6.74, 2.95], [7.88, 0.2, 6.02], [4.38, 7.84, 7.85], [3.57, 8.28, 6.74], [0.36, 7.94, 4.93], [2.19, 7.51, 2.42], [8.41, 7.7, 1.35], [6.77, 2.08, 5.1], [0.79, 1.06, 2.6], [0.65, 4.2, 4.96], [6.45, 5.06, 2.95], [4.43, 5.01, 1.23], [3.34, 5.2, 5.32], [5.16, 3.41, 7.18], [5.48, 7.56, 5.2], [6.94, 2.06, 1.4], [3.77, 1.76, 8.13], [7.4, 2.5, 2.81], [1.1, 2.94, 4.22], [2.48, 7.45, 0.95], [5.07, 5.4, 3.41], [8.1, 2.04, 0.33], [6.96, 7.73, 1.74], [4.32, 1.84, 5.68], [4.41, 1.78, 3.02], [0.04, 8.12, 3.49], [3.56, 1.83, 4.32], [1.33, 0.28, 7.51], [0.06, 8.01, 7.22], [7.45, 4.13, 6.98], [4.33, 4.39, 2.64], [6.04, 4.5, 7.57], [6.8, 1.49, 3.77], [0.06, 4.95, 1.83], [5.71, 2.96, 1.12], [4.3, 3.25, 5.99], [1.05, 5.51, 4.35], [3.11, 7.72, 4.53], [6.53, 3.49, 4.79], [6.33, 6.75, 7.99], [1.25, 4.08, 7.61], [6.01, 2.2, 7.23], [5.75, 1.44, 5.97], [0.53, 6.41, 6.82], [0.22, 6.48, 5.34]], "H": [[1.95, 6.61, 0.53], [1.24, 1.31, 7.27], [7.5, 0.74, 3.88], [1.66, 1.53, 5.75], [7.35, 6.63, 7.77], [8.2, 5.33, 0.02], [5.35, 0.56, 1.08], [0.63, 5.5, 1.11], [1.73, 2.43, 0.33], [0.16, 7.04, 0.54], [6.22, 0.41, 8.15], [7.81, 8.18, 8.0]]}}, "density": {"method": "It's an input.", "g_per_cm3": 3.22}, "pressure": {"method": "The static pressure at that density, in r²SCAN+rVV10 by our DFT code.", "known_error": "It was within 1.5 GPa of VASP's in 19 films. It depends on the quench, and isn't a prediction of a deposited film's stress.", "caution": "Some of these results are doubtful; see the notes after them.", "gpa": 22.8, "notes_on_the_results": {"caution": ["At this density the quenched network is strongly compressed, so the values below aren't those of a film that is free of stress."]}}, "thermal_conductivity": {"method": "Calculated by the harmonic theory of Allen and Feldman, in r²SCAN+rVV10 without spin, by our plane-wave PAW DFT code. That relaxed the cell's atoms again at its volume, to 0.003 eV/Å, and found its force constants by perturbation theory, at 500 eV and the k-point (¼, ¼, ¼). They were interpolated to 4×4×4 wavevectors. The long-ranged forces of the Born charges are left out in this cell, where the filled and empty levels at that k-point, which may be a defect's, lie within 0.5 eV, and the levels there are smeared by 0.05 eV. A mode's diffusivity sums its couplings to the others by the heat flux, and we gave that sum's delta function a Gaussian's standard deviation of 3.2 meV, which is four spacings of the lower half of the modes. The modes have Bose–Einstein statistics, and the structure is frozen at every temperature. Anharmonicity, the long free paths of sound waves, any electrons' heat and a film's interfaces are left out.", "known_error": "It failed its check, and can read far too low. For 17 films of silicon nitride, silicon and carbon at room temperature, it gave a median 0.7 of the measured value, and 0.4 to 1.0 for eight in ten. It told them apart no better than one constant does. Hydrogenated silicon came out at a third of the measured value, and a bulk diamond-like carbon at under a tenth. Three carbon films read 0.8 to 1.5 at room temperature, and 0.4 to 0.9 at 100 K.", "cautions": ["Some of these results are doubtful; see the notes after them."], "at_300_k_w_per_m_k": 2.36, "along_x_y_and_z_at_300_k_w_per_m_k": [2.38, 2.11, 2.58], "by_temperature_w_per_m_k": {"100 K": 0.463, "150 K": 0.939, "200 K": 1.45, "250 K": 1.93, "300 K": 2.36, "400 K": 3.03, "500 K": 3.48, "600 K": 3.8}, "notes_on_the_results": {"cautions": ["In this cell, halving or doubling the Gaussian changes the value at 300 K by 19%.", "In this cell, halving or doubling the Gaussian changes the value at 100 K by 53%."]}}, "run_times": ["r²SCAN+rVV10 relaxation, perturbation theory and Allen–Feldman sums in our DFT code (108 atoms): 342 s on 16 vCPUs (AMD EPYC)."]}